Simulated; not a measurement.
{"formula": "K2NiTeO6", "space_group": "R3", "property": "relaxed structure and formation energy", "method": {"name": "r²SCAN+U (U = 2.4 eV on Ni)", "program": "dft", "known_error": "On oxides and halides with a U in our tests, it missed measured formation enthalpies by 0.03 eV per atom and volumes by 1% on average. Its competing phases and elements may have used any of our builds. Put on one zero, their energies agreed within 0.13 meV per atom in nine of ten, but about one magnetic run in fifty ended in another state."}, "notes": ["A learned potential took the relaxation's first steps, and DFT finished it. No distortion of lower symmetry was looked for, except any that an order of spins or orbitals brings, so the crystal may be unstable against one.", "The values with spin–orbit coupling rest on a further run, with no atom moved. All the others leave it out.", "The hull is built from a list of measured and predicted phases of these elements, in the same method. Most of those were relaxed by a learned potential and then loosely by DFT, which in a few left the potential's cell as it was.", "The energies of the metals with a U, and of O₂, F₂ and Cl₂, each have a shift that is fitted to measured formation enthalpies.", "A label such as K1 counts that element's sites, in the structure's order.", "The formation energy is relative to bcc K, Ni's fitted energy, trigonal Te and O₂'s fitted energy.", "Our list of phases has no other structure of this formula, so none was compared.", "In a compound of low-spin Fe, Co or Ni without moments, the gap in r²SCAN+U can be too wide as well as too narrow."], "values": {"formation_energy_eV_per_atom": -1.355, "energy_above_hull_meV_per_atom": 61, "band_gap_eV": 1.89, "gap_is_direct": true, "least_direct_gap_eV": 1.89, "density_g_per_cm3": 4.3, "volume_Å3_per_atom": 13.91, "magnetic_order": "none", "formation_energy_with_spin_orbit_eV_per_atom": -1.349, "band_gap_with_spin_orbit_eV": 1.86, "least_direct_gap_with_spin_orbit_eV": 1.86, "dimensions_of_bonding": 3, "is_polar": true, "nearest_neighbours_Å": {"Ni–O": 1.9, "Te–O": 1.94, "K–O": 2.52}, "neighbours": {"K1": "6 O (3 at 2.52 and 3 at 2.90 Å) [3 more O at 3.49 Å]", "K2": "6 O (3 at 2.54 and 3 at 2.83 Å) [3 more O at 3.51 Å]", "Ni": "6 O at 1.90 Å [NiO₆ octahedron, angles 80 to 100°]", "Te": "6 O at 1.94 Å [TeO₆ octahedron, angles 78 to 100°]", "O1": "1 Ni at 1.90 Å, 1 Te at 1.94 Å (Ni–O–Te 101°) and 2 K at 2.54 and 2.90 Å", "O2": "1 Ni at 1.90 Å, 1 Te at 1.94 Å (Ni–O–Te 101°) and 2 K at 2.52 and 2.83 Å"}, "shortest_distances_of_other_pairs_Å": {"K–K": 3.08, "K–Ni": 3.47}, "lowest_mixture_of_other_formulas": [{"formula": "K2Ni2TeO6", "space_group": "C2/m", "share_of_atoms": 0.55, "formation_energy_eV_per_atom": -1.529, "structure_is_from": "Alexandria"}, {"formula": "K2TeO4", "space_group": "C2/c", "share_of_atoms": 0.35, "formation_energy_eV_per_atom": -1.643, "structure_is_from": "our own calculations"}, {"formula": "O2", "share_of_atoms": 0.1}], "energy_above_that_mixture_meV_per_atom": 61}, "structure": {"cell": {"a": 5.129, "c": 18.313}, "sites": [["K", "3a", 0, 0, 0], ["K", "3a", 0, 0, 0.2876], ["Ni", "3a", 0, 0, 0.4769], ["Te", "3a", 0, 0, 0.8081], ["O", "9b", 0.0036, 0.3906, 0.2014], ["O", "9b", 0.0087, 0.6153, 0.0837]], "relaxed_in": "r²SCAN+U (U = 2.4 eV on Ni)", "before_relaxation": {"source": "a calculated one from the Open Quantum Materials Database", "space_group": "R3", "cell": {"a": 5.157, "c": 17.943}, "sites": [["K", "3a", 0, 0, 0], ["K", "3a", 0, 0, 0.2857], ["Ni", "3a", 0, 0, 0.4761], ["Te", "3a", 0, 0, 0.807], ["O", "9b", 0.0057, 0.397, 0.2026], ["O", "9b", 0.0104, 0.6119, 0.0807]]}}, "notes_on_the_results": {"notes": ["Through its 6 O, Ni shares edges with 3 Te. Through its 6 O, Te shares edges with 3 Ni. That count leaves out K.", "No moments survive from a start with parallel spins.", "Occupations of the d shells' natural orbitals, out of 1 for each spin, with U = 2.4 eV on Ni: Ni, 1.00 × 2, 0.99, 0.53 × 2 in both spins.", "The band gap is direct, at a point near k = (0.68, −0.34, 0.14). The valence bands are as high at a point near k = (0.33, 0.29, 0.38), to within 0.01 eV. Here k is in the reciprocal axes of the conventional cell."]}, "run_times": {"relaxation_and_ground_state": ["The learned potential PET-OMat, first guess at the structure, which DFT may not use (10 atoms): 7 s on 4 vCPUs (AMD EPYC).", "r²SCAN+U single point, 4 runs (10 atoms): from 6 s (50 k-points) to 20 s (81 k-points, spin-polarised) on 4 vCPUs, summing to 42 s.", "r²SCAN+U relaxation (10 atoms, 81 k-points, 7 steps): 17 s on 4 vCPUs (Intel Xeon).", "r²SCAN+U single point with band energies (10 atoms, 320 k-points, bands at 91 k-points): 10 s on 16 vCPUs (Intel Xeon).", "r²SCAN+U single point with band energies, 2 runs (10 atoms, 320 k-points): 12 s (bands at 30 k-points) and 44 s (bands at 68 k-points) on 4 vCPUs.", "r²SCAN+U+SOC single point with band energies (10 atoms, 50 k-points, bands at 13 k-points): 12 s on 16 vCPUs (Intel Xeon).", "Together these used 14 vCPU-minutes."]}}